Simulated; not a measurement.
{"formula": "Ba2CrN3", "space_group": "P-1", "property": "relaxed structure and formation energy", "method": {"name": "r²SCAN", "program": "dft", "known_error": "On compounds other than oxides and halides in our tests, it missed measured formation enthalpies by 0.06 eV per atom and volumes by 1.6% on average. Its competing phases and elements may have used any of our builds. Put on one zero, their energies agreed within 0.13 meV per atom in nine of ten, but about one magnetic run in fifty ended in another state."}, "notes": ["A learned potential took the relaxation's first steps, and DFT finished it. No distortion of lower symmetry was looked for, except any that an order of spins or orbitals brings, so the crystal may be unstable against one.", "The hull is built from a list of measured and predicted phases of these elements, in the same method. Most of those were relaxed by a learned potential and then loosely by DFT, which in a few left the potential's cell as it was.", "In our tests the cohesive energies of 22 transition metals missed by 0.4 eV per atom on average, and a compound carries its elements' errors in proportion.", "A label such as Ba1 counts that element's sites, in the structure's order.", "The formation energy is relative to bcc Ba, antiferromagnetic bcc Cr and N₂ molecules."], "values": {"formation_energy_eV_per_atom": -1.045, "energy_above_hull_meV_per_atom": 0, "cohesive_energy_eV_per_atom": 4.7, "band_gap_eV": 0.76, "gap_is_direct": false, "least_direct_gap_eV": 0.8, "density_g_per_cm3": 5.68, "volume_Å3_per_atom": 17.96, "magnetic_order": "none", "dimensions_of_bonding": 3, "is_polar": false, "nearest_neighbours_Å": {"Cr–N": 1.7, "Ba–N": 2.77}, "neighbours": {"Ba1": "7 N at 2.79 to 3.21 Å [1 more N at 3.84 Å]", "Ba2": "7 N at 2.77 to 3.33 Å [2 more N at 3.86 to 3.89 Å]", "Cr": "4 N at 1.70 to 1.87 Å and 1 Cr at 2.48 Å [CrN₄ tetrahedron, uneven bonds, angles 97 to 117°]", "N1": "1 Cr at 1.73 Å and 5 Ba (4 at 2.77 to 2.92 and 1 at 3.33 Å)", "N2": "2 Cr at 1.86 and 1.87 Å (83° apart) and 4 Ba at 2.81 to 3.07 Å", "N3": "1 Cr at 1.70 Å and 5 Ba at 2.79 to 3.21 Å"}, "shortest_distances_of_other_pairs_Å": {"Ba–Cr": 3.32, "Ba–Ba": 3.48}, "lowest_mixture_of_other_formulas": [{"formula": "Ba3CrN4", "space_group": "Pbca", "share_of_atoms": 0.889, "formation_energy_eV_per_atom": -1.035, "structure_is_by_analogy": true}, {"formula": "CrN", "space_group": "Fm-3m", "share_of_atoms": 0.111, "formation_energy_eV_per_atom": -0.862, "structure_is_from": "the Materials Project"}], "energy_above_that_mixture_meV_per_atom": -30}, "structure": {"cell": {"a": 5.988, "b": 6.256, "c": 7.027, "alpha": 72.79, "beta": 67.5, "gamma": 63.74}, "sites": [["Ba", "2i", 0.0834, 0.1829, 0.1681], ["Ba", "2i", 0.34, 0.5591, 0.3065], ["Cr", "2i", 0.3671, 0.056, 0.6759], ["N", "2i", 0.1422, 0.3383, 0.732], ["N", "2i", 0.3169, 0.9221, 0.4968], ["N", "2i", 0.4046, 0.8493, 0.8932]], "relaxed_in": "r²SCAN", "before_relaxation": {"source": "a guess, made by putting other elements into another crystal's structure, and relaxing or resizing it with learned potentials", "space_group": "P-1", "cell": {"a": 6.001, "b": 6.258, "c": 6.981, "alpha": 73, "beta": 67.76, "gamma": 64.16}, "sites": [["Ba", "2i", 0.0837, 0.1839, 0.1656], ["Ba", "2i", 0.3394, 0.5589, 0.3065], ["Cr", "2i", 0.3678, 0.0553, 0.6749], ["N", "2i", 0.142, 0.3365, 0.7303], ["N", "2i", 0.3181, 0.9183, 0.4953], ["N", "2i", 0.4063, 0.8465, 0.8924]]}}, "notes_on_the_results": {"notes": ["Through its 7 N, Ba1 shares a face with 1 Ba, edges with 9 Ba and 3 Cr, and corners with 5 Ba and 3 Cr. Through its 7 N, Ba2 shares faces with 2 Ba, edges with 7 Ba and 3 Cr, and corners with 5 Ba and 3 Cr. Through its 4 N, Cr shares edges with 6 Ba and 1 Cr, and corners with 6 Ba.", "Learned potentials relaxed some other structures of this formula and put them higher, and DFT didn't calculate them, so one may still be lower. The nearest are in space groups Cmce and Cmcm, and are estimated to lie about 35 and 75 meV per atom higher.", "The relaxed crystal is itself among the listed phases, one built by analogy with a form of Sr₂CrN₃.", "No lower state came from starting with parallel or opposed spins.", "The band gap is indirect, from the zone-boundary point k = (0.5, 0, 0.5) to a point near k = (0.06, −0.28, 0.2). The least direct gap lies at a point near k = (0.03, −0.3, 0.16). Here k is in the reciprocal axes of the conventional cell.", "At its size, the gap in r²SCAN is typically 20 to 40% too narrow, by our tests, and can be under half the real one."]}, "run_times": {"relaxation_and_ground_state": ["The learned potential PET-OMat, first guess at the structure, which DFT may not use (12 atoms): 10 s on 4 vCPUs (AMD EPYC).", "r²SCAN single point, 2 runs (12 atoms): 12 s (100 k-points, light settings) and 16 s (48 k-points, spin-polarised) on 4 vCPUs (AMD EPYC).", "r²SCAN single point, 4 runs (12 atoms): from 7 s (100 k-points, spin-polarised, light settings) to 12 s (210 k-points) on 16 vCPUs (AMD EPYC), summing to 40 s.", "r²SCAN relaxation (12 atoms, 100 k-points, 6 steps): 7 s on 16 vCPUs (AMD EPYC).", "r²SCAN single point with band energies, 3 runs (12 atoms, 120 k-points): from 7 s (bands at 53 k-points) to 12 s (bands at 342 k-points) on 16 vCPUs (AMD EPYC), summing to 29 s.", "Together these used 23 vCPU-minutes."]}}